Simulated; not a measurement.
{"material": "amorphous Ta₆₆Zr₂₂Si₁₂ oxide", "family": "amorphous high-κ oxides", "design": {"base": "Ta", "second": "Si", "second_percent": 12, "third": "Zr", "third_percent": 22, "fourth": null, "fourth_percent": 0, "nitrogen": 0}, "nominal_atomic_percent": {"O": 69.97, "Si": 3.6, "Ta": 19.82, "Zr": 6.61}, "method": "One cell of this glass, which learned potentials quenched from the melt and DFT then relaxed. One cell's values scatter about the glass's. Springs kept the hot anions from pairing. So fast a quench leaves more disorder than a real glass has, and the composition may really crystallise or unmix. VASP then calculated the cells in r²SCAN+rVV10 at one k-point, without spin. A cell counts as relaxed if no force is over 0.15 eV/Å. A learned potential proposes how the ions follow a strain or a field, and directions in which it slides are pinned. That can leave one cell's modulus a fifth too high. The moduli are Voigt's averages, an upper bound. Neighbours are counted within 1.32 times the cation's usual distance to its three nearest anions, and their means are over the cations. The mean bond length averages each kind of bond's median. The formation energy is from the elements' crystals and molecules, whose runs had their own cutoff and k-meshes, with no correction. The electrons' responses are plain r²SCAN's. The spectrum is of independent electrons on a finer mesh, with the empty bands raised by HSE06's shift. Tauc's line is fitted where α is 30,000 to 200,000 per cm, and no gap is given where it ends well below the cells' lowest transitions. The index is at 633 nm, from ε∞ in a finite field, with that spectrum's dispersion.", "check_against_measurements": {"summary": "Against measurements on dense films and bulk glasses of oxides and oxynitrides, this method's mean error, and its root-mean-square error in a change, were: density 1% low and 5% (45 cases); Young's modulus 18% low and 21% (29 cases); index 1% high and 3% (34 cases); dielectric constant κ 3% low and 37% (76 cases); Tauc gap 13% low and 23% (31 cases, and 1 with no value). Over amorphous materials of all sorts, they were 1% high and 2% for 50 bond lengths, and 1% high and 13% for 53 coordination numbers. No formation energy or thermal conductivity was compared.", "properties": {"density": {"bar": "met", "least_change_taken_as_resolved": "12%"}, "Young's modulus": {"bar": "missed, with an error in a change of 21% (23% among films), against a bar of 11% and 64% for predicting no change", "least_change_taken_as_resolved": "26%"}, "refractive index": {"bar": "missed, with an error in a change of 4.1% among films, against a bar of 3.5% and 19% for predicting no change", "least_change_taken_as_resolved": "7%"}, "dielectric constant κ": {"bar": "missed, with an error in a change of 37% (45% among films), against a bar of 15% and 90% for predicting no change", "least_change_taken_as_resolved": "57%"}, "Tauc gap": {"bar": "missed, with an error in a change of 23%, against a bar of 9% and 39% for predicting no change", "least_change_taken_as_resolved": "26%"}, "mean bond length": {"bar": "missed, with an error in a change of 2.7% among films, against a bar of 2% and 22% for predicting no change", "least_change_taken_as_resolved": "4%"}, "mean coordination number": {"bar": "missed, with an error in a change of 13% (15% among films), against a bar of 10% and 69% for predicting no change", "least_change_taken_as_resolved": "17%"}}}, "atoms_in_the_cell": {"O": 72, "Si": 4, "Ta": 20, "Zr": 7}, "density_g_per_cm3": 6.634, "youngs_modulus_gpa": 100.971, "mean_coordination": 5.548, "mean_bond_length_angstrom": 1.947, "formation_energy_ev_per_atom": -3.142, "static_dielectric_constant": 18.286, "refractive_index": 2.063, "tauc_gap_ev": 4.879, "bulk_modulus_gpa": 87.715, "shear_modulus_gpa": 38.593, "electronic_dielectric_constant": 4.097, "hse06_gap_between_levels_at_gamma_ev": 4.834, "failures": [], "structure_from_the_learned_potential": {"cubic_cell_side_angstrom": 11.166, "positions_angstrom": {"O": [[8.881, 2.311, 8.843], [8.656, 0.234, 1.996], [10.668, 0.669, 0.404], [5.511, 0.836, 6.774], [4.052, 5.452, 4.082], [5.3, 0.935, 1.04], [6.806, 0.83, 4.331], [2.187, 8.261, 6.941], [1.309, 9.996, 2.516], [3.449, 0.161, 2.338], [5.775, 10.217, 2.621], [6.151, 5.202, 2.736], [1.178, 7.371, 1.915], [11.095, 8.946, 11.161], [1.932, 7.319, 9.77], [8.932, 4.505, 10.191], [8.756, 6.434, 4.34], [6.608, 3.221, 9.514], [1.724, 2.064, 0.04], [3.705, 8.497, 1.903], [0.721, 7.078, 4.554], [7.71, 7.715, 9.422], [1.92, 1.669, 5.118], [1.011, 1.631, 2.518], [8.621, 0.6, 6.522], [8.067, 7.493, 6.774], [4.652, 7.076, 6.733], [3.981, 0.605, 4.559], [10.383, 7.084, 8.649], [10.349, 5.661, 2.406], [5.322, 9.534, 5.993], [3.931, 5.856, 1.175], [4.388, 5.981, 9.318], [0.234, 0.416, 6.645], [6.443, 5.924, 0.175], [10.721, 0.253, 4.144], [3.947, 2.915, 10.096], [3.81, 8.807, 8.927], [5.501, 3.672, 0.636], [8.871, 6.782, 0.69], [3.126, 10.402, 11.084], [9.73, 8.48, 2.676], [6.82, 4.748, 5.351], [10.722, 3.209, 0.993], [6.69, 7.759, 2.078], [8.347, 9.371, 0.291], [11.094, 5.978, 11.114], [8.062, 4.096, 1.463], [4.457, 3.125, 5.745], [3.768, 8.007, 4.351], [0.387, 4.066, 4.332], [8.059, 9.877, 4.695], [6.157, 7.456, 4.552], [0.444, 1.572, 9.057], [7.054, 9.942, 7.773], [1.932, 5.788, 7.819], [2.247, 4.676, 10.391], [2.685, 2.491, 7.788], [5.69, 8.971, 11.08], [9.423, 10.693, 9.179], [7.519, 1.052, 10.81], [3.162, 11.012, 7.189], [10.511, 9.049, 6.781], [5.114, 0.512, 9.471], [1.792, 9.993, 4.929], [0.346, 4.078, 9.025], [9.177, 2.273, 4.086], [1.109, 10.056, 8.69], [10.013, 5.327, 6.108], [7.958, 4.695, 7.818], [10.352, 2.709, 6.778], [5.29, 2.744, 3.142]], "Si": [[6.593, 4.703, 1.268], [8.09, 3.687, 9.076], [4.965, 8.054, 5.474], [0.453, 1.839, 1.0]], "Ta": [[8.9, 0.463, 3.779], [10.146, 1.221, 7.934], [0.575, 5.96, 9.238], [1.97, 0.269, 3.526], [7.005, 10.959, 6.14], [5.648, 1.906, 10.564], [10.628, 7.645, 1.245], [9.712, 4.748, 0.739], [5.25, 0.824, 3.137], [1.035, 9.805, 6.794], [3.263, 7.111, 8.064], [5.298, 4.154, 4.41], [1.812, 2.887, 9.465], [7.247, 7.736, 0.025], [8.94, 11.101, 11.103], [4.084, 4.864, 10.77], [10.696, 5.705, 4.313], [8.199, 5.723, 6.258], [3.487, 1.547, 6.328], [4.559, 9.957, 1.059]], "Zr": [[1.928, 8.355, 3.493], [7.938, 8.13, 3.612], [1.744, 9.254, 10.289], [9.018, 8.651, 8.157], [11.034, 2.232, 5.034], [4.841, 6.879, 2.739], [4.865, 10.262, 8.088]]}}, "structure_relaxed_by_dft": {"cubic_cell_side_angstrom": 11.139, "positions_angstrom": {"O": [[8.854, 2.304, 8.818], [8.624, 0.228, 1.986], [10.655, 0.661, 0.422], [5.468, 0.84, 6.765], [4.028, 5.469, 4.071], [5.312, 0.919, 1.047], [6.783, 0.842, 4.339], [2.175, 8.236, 6.914], [1.311, 9.988, 2.496], [3.447, 0.18, 2.314], [5.76, 10.171, 2.626], [6.136, 5.198, 2.739], [1.183, 7.354, 1.898], [11.07, 8.947, 11.127], [1.913, 7.283, 9.723], [8.922, 4.506, 10.167], [8.737, 6.403, 4.321], [6.594, 3.238, 9.499], [1.747, 2.05, 0.063], [3.685, 8.485, 1.864], [0.739, 7.075, 4.557], [7.687, 7.671, 9.381], [1.927, 1.669, 5.109], [1.006, 1.648, 2.541], [8.609, 0.584, 6.5], [8.037, 7.511, 6.734], [4.637, 7.065, 6.71], [3.962, 0.581, 4.547], [10.341, 7.068, 8.619], [10.339, 5.66, 2.401], [5.324, 9.518, 5.978], [3.921, 5.847, 1.163], [4.386, 5.953, 9.27], [0.242, 0.433, 6.626], [6.417, 5.886, 0.166], [10.691, 0.236, 4.14], [3.94, 2.903, 10.069], [3.77, 8.773, 8.932], [5.484, 3.638, 0.655], [8.845, 6.755, 0.696], [3.135, 10.412, 11.042], [9.714, 8.465, 2.681], [6.807, 4.722, 5.343], [10.708, 3.201, 0.989], [6.676, 7.734, 2.058], [8.345, 9.33, 0.282], [11.066, 5.98, 11.088], [8.047, 4.071, 1.473], [4.434, 3.132, 5.741], [3.775, 8.025, 4.319], [0.395, 4.055, 4.32], [8.021, 9.863, 4.679], [6.151, 7.426, 4.538], [0.447, 1.549, 9.05], [7.014, 9.939, 7.784], [1.908, 5.751, 7.772], [2.243, 4.668, 10.348], [2.683, 2.47, 7.779], [5.689, 8.954, 11.027], [9.396, 10.677, 9.152], [7.505, 1.053, 10.782], [3.139, 10.956, 7.167], [10.474, 9.046, 6.751], [5.099, 0.512, 9.449], [1.784, 9.972, 4.912], [0.326, 4.043, 9.024], [9.147, 2.27, 4.093], [1.097, 10.024, 8.679], [10.003, 5.329, 6.111], [7.942, 4.708, 7.802], [10.309, 2.708, 6.767], [5.261, 2.743, 3.14]], "Si": [[6.577, 4.677, 1.277], [8.081, 3.693, 9.051], [4.959, 8.039, 5.454], [0.466, 1.836, 1.016]], "Ta": [[8.873, 0.454, 3.779], [10.116, 1.197, 7.927], [0.561, 5.924, 9.203], [1.983, 0.284, 3.525], [6.973, 10.931, 6.133], [5.652, 1.905, 10.54], [10.601, 7.636, 1.233], [9.693, 4.742, 0.746], [5.241, 0.823, 3.13], [1.044, 9.79, 6.779], [3.243, 7.073, 8.042], [5.276, 4.162, 4.401], [1.814, 2.86, 9.458], [7.225, 7.704, 0.012], [8.934, 11.071, 11.084], [4.089, 4.846, 10.731], [10.686, 5.697, 4.314], [8.178, 5.728, 6.237], [3.492, 1.54, 6.319], [4.562, 9.946, 1.045]], "Zr": [[1.918, 8.346, 3.476], [7.917, 8.112, 3.597], [1.767, 9.228, 10.269], [9.004, 8.631, 8.137], [11.006, 2.228, 5.037], [4.821, 6.871, 2.717], [4.841, 10.22, 8.088]]}}, "run_times": ["melt and quench on the learned potential PET-MAD-S 1.6 (with VASP's single points, to correct its pressure), 6 runs (100 to 103 atoms): 4,906 to 6,166 s each on 4 vCPUs (AMD EPYC, Intel Xeon).", "r²SCAN+rVV10 relaxation in VASP, 6 runs (100 to 103 atoms): 576 to 783 s each on 16 vCPUs (AMD EPYC, Intel Xeon).", "r²SCAN response to a field in VASP, 4 runs (100 to 103 atoms): 1,508 to 3,324 s each on 16 vCPUs (AMD EPYC, Intel Xeon).", "r²SCAN+rVV10 force constants in VASP, 4 runs (100 to 103 atoms): 516 to 1,100 s each on 16 vCPUs (AMD EPYC, Intel Xeon).", "r²SCAN+rVV10 elastic constants in VASP, 6 runs (100 to 103 atoms): 963 to 1,800 s each on 16 vCPUs (AMD EPYC, Intel Xeon).", "HSE06 levels in VASP, 4 runs (100 to 103 atoms): 225 to 306 s each on 16 vCPUs (AMD EPYC).", "r²SCAN optical spectrum in VASP, 4 runs (100 to 103 atoms): 432 to 787 s each on 16 vCPUs (AMD EPYC, Intel Xeon)."]}